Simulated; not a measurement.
{"formula": "CaZrV2O8", "space_group": "I-4m2", "property": "point defect", "of": {"defect": "Li on Ca's site"}, "method": {"name": "r²SCAN supercell at one k-point, searched from several starting structures in PBEsol, corrected for its size, and set against HSE06's band edges", "program": "VASP 6.6.1, with our DFT code for the band edges and the permittivity, and pydefect 0.10.1 for the correction", "known_error": "Twenty-four acceptors' levels were 0.26 eV from measured ones on average, and mostly too deep, and localised holes were up to 0.8 eV too deep; formation energies were 0.5 eV off for Schottky and Frenkel pairs, nearly all in halides, and a like calculation of neutral oxygen vacancies was 0.8 eV off."}, "notes": ["Charges from +3 to −1 were calculated, in a supercell of 72 atoms whose images lie 9.9 Å apart. There, at one mean-value k-point, away from Γ, VASP relaxed 15 defect structures with PBEsol, and then, with r²SCAN, the best at each charge that the defect held. A relaxation stops, often at its first step in the second functional, once it is predicted to gain under 4 meV more in the first or 8 meV in the second, and that gain is counted. One that runs out of steps may have up to 50 meV left. The size correction (after Kumagai and Oba) uses a static permittivity of 13 to 21 by axis.", "Its structure at a charge of +1 isn't described here, and may differ by bonds that are broken or made. Only the nearest neighbours are listed, so longer bonds may be left out. In such a compound of V, HSE06's gap may be too wide as well as too narrow, and the levels' depths err with it. The edges' error also passes into the formation energies of charged states, and of those with a shallow or localised carrier.", "The remaining notes are on the crystal's structure and ground state.", "In our tests on thirteen oxides of pentavalent V, the gap in r²SCAN was from 13% narrower than the measured one to 30% wider, and more often wider."], "caution": "Some of these results are doubtful; see the notes after them.", "values": {"host_band_gap_eV": 3.98, "stable_charges": null, "transition_levels": [{"charges": "+2/+1", "above_valence_band_eV": null, "below_conduction_band_eV": null}, {"charges": "+1/0", "above_valence_band_eV": null, "below_conduction_band_eV": null}, {"charges": "0/-1", "above_valence_band_eV": 0.8, "below_conduction_band_eV": 3.18, "kind": "hole localised at the defect"}], "formation_energy_with_fermi_level_at_valence_band_top_eV": {"+2": 1.14, "+1": null, "0": 2.38, "-1": 3.18}, "formation_energy_with_fermi_level_in_mid_gap_eV": 1.19, "growth_for_these_energies": {"favours_the_defect": "most", "chemical_potentials_from_elements_at_0_K_eV": {"Li": -3.31, "Ca": -6.77}, "in_equilibrium_with": ["O₂ gas at 1000 K and 1 bar", "solid ZrO₂ from the Materials Project", "solid ZrV₂O₇ from the Materials Project", "solid Li₃VO₄ from the Materials Project"]}, "unpaired_electrons": {"+2": 1, "+1": 0, "0": 1, "-1": 0}, "capture_of_a_carrier": {"charge_before": 0, "captures": "electron", "zero_phonon_line_eV": 3.18, "relaxation_energy_eV": 0.8, "mean_phonon_energy_meV": 75, "huang_rhys_factor": 10.6, "classical_barrier_to_nonradiative_capture_eV": 1.77, "emission_peak_if_radiative_eV": 2.38, "emission_width_at_300_K_eV": 0.61}}, "structure": {"cell": {"a": 7.011, "c": 6.143}, "sites": [["Ca", "2a", 0, 0, 0], ["Zr", "2c", 0, 0.5, 0.25], ["V", "2b", 0, 0, 0.5], ["V", "2d", 0, 0.5, 0.75], ["O", "8i", 0.1964, 0, 0.6649], ["O", "8i", 0.3219, 0, 0.0612]], "relaxed_in": "r²SCAN", "starting_structure": "a calculated one from the Materials Project"}, "ground_state": {"method": "r²SCAN", "program": "our DFT code", "energy_above_hull_meV_per_atom": 0, "magnetic_order": "none"}, "notes_on_the_results": {"notes": ["Aligned by the mean electrostatic potential, HSE06's valence-band top lies 0.67 eV below r²SCAN's, and its conduction-band bottom 0.45 eV above r²SCAN's, whose gap is 2.86 eV with the supercell's settings. Unless it is said below, a deep level stays put while those edges move, so its depth changes by that edge's shift.", "At the level (0/−1) the hole is localised on a single O (one with 1 Li, 1 V and 1 Zr neighbours). Its energy is taken from the orbital that it empties, in the distorted cell with that orbital filled, since r²SCAN would spread it out, and moves with the valence-band top from r²SCAN to HSE06.", "At a charge of −1, it has 8 O at 2.18 to 2.53 Å, where Ca had 8 O at 2.29 to 2.48 Å. At a charge of +2, with one unpaired electron and 81% of the atoms' spin on two O, it has 7 O at 1.85 to 2.53 Å, where Ca had 8 O at 2.29 to 2.48 Å (of which 1 O is now 2.76 Å away), and lies 0.5 Å off the site, and one O atom has moved 1.0 Å towards the defect's site, and two O have formed a bond of 1.35 Å. At a charge of 0 the defect has the localised hole. 62% of its orbital is on one O, with 21% in all on two more O nearby. The first O's bond to V, of 1.70 Å, lengthens by 0.08 Å, its bond to Li, of 2.20 Å, lengthens by 0.13 Å, and its bond to Zr, of 2.30 Å, lengthens by 0.19 Å.", "At a charge of 0 the defect can capture an electron from the conduction-band bottom, which frees 3.18 eV. The atoms then move, by 1.8 amu^½ Å in mass-weighted distance, and give 0.80 eV to phonons, so the emission peaks at 2.38 eV. Of that relaxation, 0.31 eV is the correction for the cell's size, mostly for the ions' polarisation beyond it. The motion and its forces are only those within the cell. By the forces that set off that motion, the phonons' mean energy is 75 meV, and so the Huang–Rhys factor is 11. That makes the band 0.58 eV wide at half its height in the cold, and 0.61 eV at 300 K. The two states' parabolas cross 1.8 eV up, which is the classical barrier to capture without light. Any error in HSE06's gap passes into these energies. Stiff modes rule the phonons' mean energy, so the Huang–Rhys factor is a lower bound. In our tests in GaN, this method's emission peaks were 0.15 to 0.9 eV too low.", "The closed shell at a charge of +1 came out unstable beside a stable open one, from whose structure it wasn't started. So a lower form or spin of it may have been missed, and its energy and levels aren't settled. By this method a hole also traps itself in the perfect crystal, by 0.35 eV, so no more than the rest of its depth binds it to the defect.", "These numbers aren't settled, and are only for information. The charges that came out stable are +2, 0 and −1. With the Fermi level at the valence-band top, the formation energy came out at 1.92 eV at a charge of +1. Counted from the valence-band top, the runs put the level (+2/0) at 0.62 eV.", "O₂ is taken as no richer than at 1000 K and 1 bar, and all else is at 0 K. With the Fermi level less than 0.80 eV below the conduction-band bottom its energy is below zero, so it would form until it had pushed the Fermi level back."]}, "run_times": {"this_property": ["Our DFT code, r²SCAN single point (12 atoms, 4×4×4 k-mesh): 4 s on 4 vCPUs (AMD EPYC 9R45).", "Our DFT code, HSE06 single point with band energies (12 atoms, 4×4×4 k-mesh, bands at 1 k-point): 28 s on 16 vCPUs (AMD EPYC).", "Our DFT code, r²SCAN single point with band energies (12 atoms, 5×5×5 k-mesh, bands at 4 k-points): 8 s on 4 vCPUs (AMD EPYC).", "Our DFT code, r²SCAN DFPT Γ-point phonons, permittivity and Born charges with their ground state (12 atoms, 5×5×5 k-mesh, further k-points of its own for the field's response): 1.8 min on 4 vCPUs (Intel Xeon Platinum 8488C).", "pydefect, finite-size charge corrections, 23 runs: 2 to 3 s each on 4 vCPUs, summing to 48 s.", "Its runs, timed or not, include those on the perfect crystal, and any on an element, but not those behind its hull of competing phases."]}}